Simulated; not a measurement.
{"formula": "Y3CoGa3Sn2", "space_group": "P-62m", "property": "Bader charges", "method": {"name": "r²SCAN, with Bader's analysis of the density", "program": "our DFT code", "known_error": "In our tests on over 100 crystals, our DFT code's and VASP's mean charges of an element differed by 0.01 e in the median, and by about 0.3 e at most, in perchlorates, where our DFT code's match a calculation with all the electrons."}, "notes": ["A Bader charge is not an oxidation state: in a salt it's usually smaller, and in an alloy it also counts how the atoms share the space.", "Our own script averages the atoms' charges, and gives any maximum of the density on a bond between two like atoms of a non-metal or metalloid to those atoms.", "Electrons between the atoms, as in an electride, count as an atom's unless the density has a maximum there.", "The values leave out spin–orbit coupling.", "The remaining notes are on the crystal's structure and ground state.", "r²SCAN puts the magnetic metals Cr, Fe and Co too low in energy beside many of their compounds, so one that has been made can seem unstable, most of all where that element is among its competing phases.", "r²SCAN can give a metal moments that are too large, or that the real one lacks, and can choose the wrong order."], "structure": {"cell": {"a": 7.248, "c": 4.253}, "sites": [["Y", "3f", 0.3755, 0, 0], ["Co", "1a", 0, 0, 0], ["Ga", "3g", 0.784, 0, 0.5], ["Sn", "2d", "1/3", "2/3", 0.5]], "relaxed_in": "r²SCAN", "starting_structure": "a calculated one from the Alexandria database"}, "values": {"mean_charges_e": {"Y": 1.58, "Co": -0.82, "Ga": -0.35, "Sn": -1.42}, "mean_basin_volumes_Å3": {"Y": 16.6, "Co": 17.3, "Ga": 20.3, "Sn": 32.8}}, "ground_state": {"method": "r²SCAN", "program": "our DFT code", "energy_above_hull_meV_per_atom": 63, "magnetic_order": "ferromagnetic"}, "run_times": {"this_property": ["Our DFT code, r²SCAN single point with Bader charges (9 atoms, 576 k-points, spin-polarised): 2.2 min on 4 vCPUs (AMD EPYC)."]}}